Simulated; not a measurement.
{"formula": "NiPd2Sb2", "space_group": "Ibam", "property": "Bader charges", "method": {"name": "r²SCAN, with Bader's analysis of the density", "program": "our DFT code", "known_error": "In our tests on over 100 crystals, our DFT code's and VASP's mean charges of an element differed by 0.01 e in the median, and by about 0.3 e at most, in perchlorates, where our DFT code's match a calculation with all the electrons."}, "notes": ["A Bader charge is not an oxidation state: in a salt it's usually smaller, and in an alloy it also counts how the atoms share the space.", "Our own script averages the atoms' charges, and gives any maximum of the density on a bond between two like atoms of a non-metal or metalloid to those atoms.", "Electrons between the atoms, as in an electride, count as an atom's unless the density has a maximum there.", "The values leave out spin–orbit coupling."], "structure": {"cell": {"a": 6.345, "b": 11.024, "c": 5.1}, "sites": [["Ni", "4a", 0, 0, 0.25], ["Pd", "8j", 0.139, 0.3965, 0], ["Sb", "8j", 0.2245, 0.1484, 0]], "relaxed_in": "r²SCAN", "starting_structure": "a calculated one from the Alexandria database"}, "values": {"mean_charges_e": {"Ni": -0.17, "Pd": -0.32, "Sb": 0.41}, "mean_basin_volumes_Å3": {"Ni": 12.3, "Pd": 17.9, "Sb": 20.6}}, "ground_state": {"method": "r²SCAN", "program": "our DFT code", "energy_above_hull_meV_per_atom": 1, "magnetic_order": "none"}, "run_times": {"this_property": ["Our DFT code, r²SCAN single point with Bader charges (10 atoms, 576 k-points): 67 s on 4 vCPUs (AMD EPYC)."]}}